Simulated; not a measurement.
{"formula": "Mo2C", "space_group": "Pbcn", "property": "relaxed structure and ground state", "method": {"name": "r²SCAN0", "program": "dft", "in_general": "The crystal is relaxed with density functional theory in a plane-wave PAW code, using r²SCAN0, a hybrid of r²SCAN with a quarter of exact exchange, with spin. DFT starts from a learned potential's guess (PET-MAD or PET-OMat) where that lies near the starting structure, and from the starting structure too where the guess goes far. A few collinear magnetic orders are tried wherever a moment survives, and the relaxation keeps the starting symmetry unless such an order lowers it. All this is at 0 K, for perfectly ordered crystals, without zero-point energy, spin–orbit coupling, a Hubbard U or long-range dispersion forces. Here r²SCAN relaxes each crystal first and searches its magnetic orders. r²SCAN0 then relaxes it again on a coarser k-mesh, and its energy is corrected to the usual mesh by the change that r²SCAN shows between the two. In HSE06, where we tested it, that leaves an error of about 2 meV per atom in an insulator, and up to 20 in a metal. Where both functionals give a crystal no moments and a gap of over 0.15 eV, and r²SCAN shows that the coarser mesh displaces its structure, that is corrected in the same way."}, "notes": ["r²SCAN0 began from r²SCAN's result, and ran on a coarser k-mesh. Its energy is corrected to the usual mesh by the change that r²SCAN shows between the two, which in a metal leaves it uncertain by 5 to 20 meV per atom."], "structure": {"cell": {"a": 4.681, "b": 5.995, "c": 5.182}, "sites": [["Mo", "8d", 0.2456, 0.1226, 0.0786], ["C", "4c", 0, 0.3791, 0.25]], "relaxed_in": "r²SCAN0", "starting_structure": "a calculated one from the Materials Project", "before_relaxation": {"space_group": "Pbcn", "cell": {"a": 4.729, "b": 6.053, "c": 5.21}, "sites": [["Mo", "8d", 0.2455, 0.122, 0.0795], ["C", "4c", 0, 0.3775, 0.25]]}}, "values": {"volume_Å3_per_atom": 12.12, "density_g_per_cm3": 9.31, "formation_energy_eV_per_atom": -0.1, "band_gap_eV": 0.0, "magnetic_order": "none"}, "notes_on_the_results": {"notes": ["Relaxed Mo₂C: space group Pbcn, 12 atoms in the primitive cell, 12.12 Å³ per atom, 9.31 g/cm³", "Neighbours: Mo has 3 C (2 at 2.08 and 1 at 2.12 Å) and 12 Mo at 2.85 to 3.01 Å. C has 6 Mo (4 at 2.08 and 2 at 2.12 Å) [CMo₆ octahedron].", "Formation energy: −0.100 eV per atom, from bcc Mo (space group Im-3m) and graphite (space group P6_3/mmc).", "Magnetism: no moments. No lower state with moments came from a search in r²SCAN, or from a start with high spins in r²SCAN0.", "r²SCAN had relaxed the crystal to 12.41 Å³ per atom.", "Band gap (r²SCAN0): none, so it is a metal."]}, "run_times": {"this_calculation": ["r²SCAN single point, 7 runs (12 atoms): from 7 s (72 k-points) to 19 s (588 k-points) on 4 vCPUs, summing to 89 s.", "r²SCAN relaxation (12 atoms, 252 k-points, 6 steps): 16 s on 4 vCPUs (AMD EPYC).", "r²SCAN relaxation (12 atoms, 588 k-points, 4 steps): 8 s on 16 vCPUs (AMD EPYC).", "r²SCAN0 single point, 3 runs (12 atoms, 72 k-points): from 2.2 min to 4.3 min (both of those: spin-polarised) on 16 vCPUs, summing to 9.3 min.", "r²SCAN0 relaxation (12 atoms, 72 k-points, 7 steps): 4.4 min on 16 vCPUs (Intel Xeon).", "Together these used 3.8 vCPU-hours."]}}